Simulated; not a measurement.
{"formula": "U3Co7B2", "space_group": "P6_3/mmc", "property": "altermagnetism and spin splitting", "method": {"name": "r²SCAN", "program": "dft", "known_error": "Its classing of a given order agreed with a second analysis for all 137 antiferromagnets in our tests, so it is as sure as the calculated order and structure."}, "notes": ["The values leave out spin–orbit coupling.", "The remaining notes are on the crystal's structure and ground state.", "A partly filled 5f shell has several states in r²SCAN, and a calculation can end in one that is up to 0.1 eV per atom above the lowest, with another gap and another ranking of the magnetic orders. In our tests, r²SCAN's volumes for metals with moments on uranium ran from 4% too small to 7% too large.", "The moments on uranium are the spins alone, without the orbital moment, which opposes the spin and is usually as large or larger. The real moments on uranium, and their order, may be quite different, and in many such metals they vanish.", "DFT can miss strong correlation in the 5f bands of uranium, so the real states at the Fermi level may be quite different.", "r²SCAN can give a metal moments that are too large, or that the real one lacks, and can choose the wrong order."], "caution": "The crystal's structure or ground state is in some doubt; see the notes after the results.", "structure": {"cell": {"a": 4.954, "c": 13.842}, "sites": [["U", "2c", "1/3", "2/3", 0.25], ["U", "4f", "1/3", "2/3", 0.0305], ["Co", "2a", 0, 0, 0], ["Co", "12k", 0.1651, 0.3302, 0.6477], ["B", "2b", 0, 0, 0.25], ["B", "2d", "1/3", "2/3", 0.75]], "relaxed_in": "r²SCAN", "starting_structure": "a measured one from the Crystallography Open Database"}, "values": {"is_altermagnet": false, "best_other_order_less_best_altermagnet_meV_per_magnetic_atom": -2.1}, "ground_state": {"method": "r²SCAN", "program": "dft", "energy_above_hull_meV_per_atom": 0, "magnetic_order": "antiferromagnetic", "kind_of_order_is_decided_in_this_method": false}, "notes_on_the_results": {"notes": ["In the calculated order, spins are opposed in 2/3 of the Co1–U2 pairs at 2.89 Å and in 2/3 of the U2–U2 pairs at 2.98 Å. An element's sites are numbered as they come in the structure. The real crystal's pattern can be another.", "It isn't an altermagnet, since a translation takes one spin's atoms to the other's, which makes the two spins' bands the same at every k-point. Of the orders that were searched, the best altermagnet lies within 4 meV per magnetic atom of it, which is too close to rank.", "The remaining notes are on the crystal's structure and ground state.", "The magnetic order is undecided, since the lowest states are too close to rank with confidence.", "In its magnetic order, a distortion strains the crystal by up to 0.3% and shifts atoms by up to 0.02 Å, which is averaged out in the structure that is given."]}}